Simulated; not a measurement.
{"property": "the formation energy of a kink in a step, from a kinked vicinal face", "crystal": "fcc Ir", "terrace": "(111)", "step": "the B step (close-packed, with a triangular microfacet)", "kinked_faces": "(13 15 7)", "series": ["Kinks in the B step (close-packed, with a triangular microfacet) on Ir(111), by the kinks' spacing", "Kinks every 3.5 periods in the B step (close-packed, with a triangular microfacet) between the (111) terraces of fcc crystals, by the crystal"], "method": "Plane-wave PAW DFT in VASP 6.6.1, in r²SCAN+rVV10, PBEsol, RPBE and LDA, with the dataset Ir (made for PBE), a cutoff of 400 eV and 0.3 eV of first-order Methfessel–Paxton smearing, from which the energies are extrapolated to none. In rVV10, b is 11.95. PBEsol relaxed the atoms, keeping their symmetry, until no force passed 0.009 eV/Å, with rough real-space projectors and at least 10 k-points in the whole zone. Each method's energy is a single point on that structure, stretched to the method's own bulk lattice, on at least 52 k-points in PBEsol and as dense a mesh in the others. Each slab's energy includes a small correction for the truncation of its Ewald sum. The runs have no spin. There is no spin–orbit, zero-point or thermal term. No reconstruction was tried, though some real faces and edges have one.", "definitions": "At a kink a step moves sideways by one row of atoms. Its energy is that of a vicinal face with regularly kinked steps, less that of its terraces, from flat slabs, and less that of the same length of straight step, from a vicinal face with nearly the same terraces' width and thickness. It includes the kinks' interaction at this spacing. The distance between thermal kinks is an estimate for independent single kinks with no vibrational entropy: a × (1 + exp(ε/kT)/2), where a is the spacing of the edge's atoms and ε is the kink's energy. Each slab was cut from the bulk crystal with a centre of inversion, so that its two faces are alike, and no atom is held. Lengths are in Å, and atoms are listed from the outermost in. Neighbours are those within 3.25 Å as cut. An atom's move and the mean change in its distances to them are from the slab as cut. Its d centre is the mean energy of its filled d states, relative to the Fermi level.", "kink_energy_meV": {"r²SCAN+rVV10": 354, "PBEsol": 363, "RPBE": 306, "LDA": 367}, "changes_in_PBEsol's_kink_energy_in_numerical_checks": {"slabs about 9.5 Å thick in place of 12.5": "+89 meV (24%)", "a k-mesh about 1.25 times as coarse each way": "+0 meV (0%)"}, "trial_with_spin": "In r²SCAN+rVV10, on the relaxation's k-mesh and begun with 1 μB on each transition-metal atom, the thinner kinked slab kept no moment over 0.05 μB.", "mean_distance_between_thermal_kinks_nm": {"25 °C": {"r²SCAN+rVV10": 130000.0, "PBEsol": 190000.0, "RPBE": 20000.0, "LDA": 210000.0}, "200 °C": {"r²SCAN+rVV10": 790.0, "PBEsol": 1000.0, "RPBE": 250.0, "LDA": 1100.0}, "400 °C": {"r²SCAN+rVV10": 60.0, "PBEsol": 72.0, "RPBE": 27.0, "LDA": 76.0}}, "straight_step's_energy_at_this_thickness_meV_per_period": {"r²SCAN+rVV10": 662, "PBEsol": 673, "RPBE": 537, "LDA": 699}, "in_PBEsol": {"kinked_slabs": [{"kinks'_spacing_ang": 9.5, "terraces'_mean_width_ang": 7.8, "missing_neighbours_per_kink_beyond_the_straight_step's": 1.0, "fall_in_the_kink's_energy_by_relaxation_meV": 75, "face": "(13 15 7)", "atoms": {"Ir": 66}, "thickness_in_the_terrace's_layers": 5.7, "cell_ang": [[9.778, 0.0, 0.0], [1.88, 7.916, 0.0], [0.0, 0.0, 23.8]], "upper_face's_atoms_that_lack_neighbours": ["Ir at 8.51 4.38 17.66; 6 neighbours; moved by +0.05 -0.11 -0.17; bonds -3.3%; d centre -2.76 eV", "Ir at 1.29 3.78 17.49; 7 neighbours; moved by -0.03 -0.09 -0.15; bonds -2.7%; d centre -3.00 eV", "Ir at 3.92 3.16 17.32; 7 neighbours; moved by -0.03 -0.08 -0.14; bonds -2.3%; d centre -2.94 eV", "Ir at 6.60 2.61 17.17; 8 neighbours; moved by +0.02 -0.01 -0.10; bonds -1.5%; d centre -3.06 eV", "Ir at 9.22 1.97 17.01; 9 neighbours; moved by +0.01 -0.02 -0.08; bonds -1.6%; d centre -3.31 eV", "Ir at 2.09 1.36 16.83; 9 neighbours; moved by +0.02 -0.01 -0.08; bonds -1.4%; d centre -3.30 eV", "Ir at 4.72 0.76 16.66; 9 neighbours; moved by +0.02 +0.02 -0.06; bonds -1.1%; d centre -3.25 eV", "Ir at 7.35 0.16 16.50; 9 neighbours; moved by +0.01 +0.04 -0.05; bonds -1.0%; d centre -3.26 eV", "Ir at 2.08 7.45 16.31; 9 neighbours; moved by +0.02 +0.04 -0.05; bonds -1.1%; d centre -3.28 eV", "Ir at 4.71 6.81 16.13; 9 neighbours; moved by +0.00 +0.03 -0.05; bonds -1.0%; d centre -3.28 eV", "Ir at 7.33 6.16 16.03; 10 neighbours; moved by +0.00 +0.01 +0.03; bonds +0.1%; d centre -3.30 eV", "Ir at 9.99 5.58 15.87; 11 neighbours; moved by +0.02 +0.05 +0.05; bonds +0.0%; d centre -3.57 eV", "Ir at 2.84 4.94 15.69; 11 neighbours; moved by +0.02 +0.03 +0.05; bonds -0.1%; d centre -3.62 eV", "Ir at 5.45 4.31 15.51; 11 neighbours; moved by -0.01 +0.03 +0.06; bonds +0.0%; d centre -3.61 eV"]}], "straight_slab": {"terraces'_width_ang": 7.8, "face": "(221)", "atoms": {"Ir": 19}, "thickness_in_the_terrace's_layers": 5.7, "cell_ang": [[2.712, 0.0, 0.0], [0.0, 8.136, 0.0], [0.0, 0.0, 23.5]], "upper_face's_atoms_that_lack_neighbours": ["Ir at 1.36 3.97 17.37; 7 neighbours; moved by +0.00 -0.10 -0.14; bonds -2.3%; d centre -2.90 eV", "Ir at 0.00 1.80 16.79; 9 neighbours; moved by +0.00 -0.01 -0.07; bonds -1.4%; d centre -3.30 eV", "Ir at 1.36 7.72 16.18; 9 neighbours; moved by +0.00 +0.04 -0.05; bonds -1.0%; d centre -3.25 eV", "Ir at 0.00 5.45 15.64; 11 neighbours; moved by +0.00 +0.02 +0.06; bonds +0.1%; d centre -3.56 eV"]}}, "bulk_lattices_ang": {"r²SCAN+rVV10": {"a": 3.848}, "PBEsol": {"a": 3.835}, "RPBE": {"a": 3.888}, "LDA": {"a": 3.826}}, "doubts": ["Some of these results are doubtful; see the notes after them."], "notes_on_the_results": {"doubts": ["A numerical check moves PBEsol's 363 meV by 89 meV, so the values may be off by about as much."]}, "run_times": ["r²SCAN+rVV10 fit of a bulk lattice, in VASP (1 atoms): 113 s on 16 vCPUs (AMD EPYC).", "PBEsol fit of a bulk lattice, in VASP (1 atoms): 34 s on 16 vCPUs (AMD EPYC).", "RPBE fit of a bulk lattice, in VASP (1 atoms): 33 s on 16 vCPUs (AMD EPYC).", "LDA fit of a bulk lattice, in VASP (1 atoms): 56 s on 16 vCPUs (AMD EPYC).", "PBEsol relaxation of a slab, in VASP, 11 runs (4 to 19 atoms): 45 to 435 s each on 16 vCPUs (AMD EPYC, Intel Xeon).", "r²SCAN+rVV10 single point of a slab, in VASP, 10 runs (4 to 19 atoms): 92 to 1,298 s each on 16 vCPUs (AMD EPYC, Intel Xeon).", "PBEsol relaxation of a slab, in VASP, 2 runs (50 to 66 atoms): 674 to 1,102 s each on 32 vCPUs (Intel Xeon).", "r²SCAN+rVV10 single point of a slab, in VASP, 2 runs (50 to 66 atoms): 1,387 to 6,290 s each on 32 vCPUs (AMD EPYC).", "PBEsol single point of a slab, in VASP, 12 runs (4 to 19 atoms): 43 to 343 s each on 16 vCPUs (AMD EPYC).", "PBEsol single point of a slab, in VASP, 3 runs (50 to 66 atoms): 1,229 to 2,971 s each on 32 vCPUs (AMD EPYC).", "RPBE single point of a slab, in VASP, 10 runs (4 to 19 atoms): 36 to 493 s each on 16 vCPUs (AMD EPYC, Intel Xeon).", "RPBE single point of a slab, in VASP (66 atoms): 3,952 s on 32 vCPUs (AMD EPYC).", "LDA single point of a slab, in VASP, 10 runs (4 to 19 atoms): 27 to 272 s each on 16 vCPUs (AMD EPYC, Intel Xeon).", "LDA single point of a slab, in VASP (66 atoms): 2,929 s on 32 vCPUs (AMD EPYC)."]}